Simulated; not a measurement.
{"formula": "Ca2PtAs2", "space_group": "C2/m", "property": "electric field gradients and quadrupole couplings", "method": {"name": "r²SCAN", "program": "dft", "known_error": "In our tests on 74 crystals, 83 quadrupole couplings of various elements lay typically 10% from the measured ones, and within 25% four times in five, though small ones can be far off."}, "notes": ["The gradients are for atoms at rest. Vzz is the tensor's principal value of largest size. A coupling is the size of eQVzz/h, for the isotope's tabulated quadrupole moment Q (Stone, IAEA, INDC(NDS)-0833, 2021). A site's number counts its element's sites in the structure's order.", "Spin–orbit coupling is left out, which can move the gradients at and beside Pt. In our tests it moved some heavy elements' by next to nothing, and Bi's in Bi₂Se₃ by over half."], "caution": "Some of these results are doubtful; see the notes after them.", "values": {"sites": {"Ca1": {"Vzz_1e21_V_per_m2": -1.57, "asymmetry": 0.94, "isotope": "43Ca", "quadrupole_coupling_size_MHz": 1.55, "highest_NQR_line_MHz": 0.301}, "Ca2": {"Vzz_1e21_V_per_m2": -2.04, "asymmetry": 0.28, "isotope": "43Ca", "quadrupole_coupling_size_MHz": 2.01, "highest_NQR_line_MHz": 0.427}, "Pt": {"Vzz_1e21_V_per_m2": null}, "As1": {"Vzz_1e21_V_per_m2": 17.7, "asymmetry": 0.65, "Vzz_axis": "towards a neighbouring As", "isotope": "75As", "quadrupole_coupling_size_MHz": 133, "highest_NQR_line_MHz": 71.3}, "As2": {"Vzz_1e21_V_per_m2": 23.3, "asymmetry": 0.45, "Vzz_axis": "towards a neighbouring As", "isotope": "75As", "quadrupole_coupling_size_MHz": 175, "highest_NQR_line_MHz": 90.3}}}, "structure": {"cell": {"a": 10.631, "b": 4.356, "c": 10.804, "beta": 115.86}, "sites": [["Ca", "4i", 0.0913, 0, 0.4003], ["Ca", "4i", 0.2949, 0, 0.8599], ["Pt", "4i", 0.4364, 0, 0.1864], ["As", "4i", 0.0282, 0, 0.8994], ["As", "4i", 0.3744, 0, 0.3866]], "relaxed_in": "r²SCAN", "starting_structure": "a calculated one from the Alexandria database"}, "ground_state": {"method": "r²SCAN", "program": "dft", "energy_above_hull_meV_per_atom": 78, "magnetic_order": "none"}, "notes_on_the_results": {"notes": ["In 10²¹ V/m², Vzz comes out as +37.1 (asymmetry 0.16) at Pt. That isn't given as a value, since it's what is left of large parts that cancel, on which our codes have disagreed.", "By Löwdin's projections, As1's p orbital along the axis of Vzz holds 1.04 electrons, and the two across it 1.39 each on average; As2's p orbital along the axis of Vzz holds 1.05 electrons, and the two across it 1.43 each on average. These counts move charge from anions to cations, so they compare only between sites with like neighbours, and to about 0.03 electron. In our tests such counts followed large changes of a gradient, but not always those of about 10%.", "At Ca1 and Ca2, a coarser mesh of k-points may change the gradient by up to a quarter, or by 0.04 × 10²¹ V/m² where it is small.", "Where the asymmetry is near 1, Vzz's sign and axis say little."]}, "run_times": {"this_property": ["r²SCAN single point with electric field gradients, 2 runs (10 atoms): 23 s (960 k-points) and 45 s (1,920 k-points) on 16 vCPUs (AMD EPYC).", "r²SCAN single point (10 atoms, 480 k-points): 18 s on 16 vCPUs (AMD EPYC).", "Together these used 23 vCPU-minutes."]}}